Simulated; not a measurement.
{"formula": "TiMoP2", "space_group": "P-3m1", "property": "plasma frequency and Fermi velocity", "method": {"name": "r²SCAN", "program": "The DFT code and BoltzTraP2 26.3.1", "known_error": "In our tests on 28 metals, its plasma frequencies missed the measured ones by 13% in the median and were mostly too high, most of all in the magnets Fe and FeSn, at 1.7 and 2.6 times the measured."}, "notes": ["BoltzTraP2 interpolated the bands from 1030 irreducible k-points. The sums over the Fermi surface are at 300 K, without spin–orbit coupling. The plasma frequency is Drude's, unscreened. All electrons are taken to have one mean free path λ, which isn't calculated. Correlations that make electrons heavier are left out."], "caution": "The crystal's structure or ground state is in some doubt; see the notes after the results.", "structure": {"cell": {"a": 3.247, "c": 6.474}, "sites": [["Ti", "1a", 0, 0, 0], ["Mo", "1b", 0, 0, 0.5], ["P", "2d", "1/3", "2/3", 0.2511]], "relaxed_in": "r²SCAN", "starting_structure": "a calculated one from the Alexandria database"}, "values": {"plasma_frequency_eV": 3.4, "rms_fermi_velocity_1e5_m_per_s": 3.81, "resistivity_times_mean_free_path_1e-16_ohm_m2": 17.0, "lowest_plasma_frequency_eV": 3.03, "highest_plasma_frequency_eV": 3.57, "resistivity_times_mean_free_path_along_best_axis_1e-16_ohm_m2": 15.5, "resistivity_times_mean_free_path_along_worst_axis_1e-16_ohm_m2": 21.0}, "ground_state": {"method": "r²SCAN", "program": "dft", "energy_above_hull_meV_per_atom": 92, "magnetic_order": "none"}, "notes_on_the_results": {"notes": ["The plasma frequency is 3.57 eV in the ab plane and 3.03 along c, with a root mean square of 3.40. On their own k-mesh, these sums have 0.45 states per eV and atom at the Fermi level.", "The resistivity times λ is 15.5 × 10⁻¹⁶ Ω m² in the ab plane and 21.0 along c, with a harmonic mean of 17.0.", "The remaining notes are on the crystal's structure and ground state.", "Another structure of this formula, one built by analogy with a form of TiWP₂, in space group Imm2, lies 60 meV per atom below the crystal."]}, "run_times": {"this_property": ["r²SCAN single point with band energies, 4 runs (4 atoms, 864 k-points): from 10 s (bands at 144 k-points) to 12 s (bands at 320 k-points) on 4 vCPUs (Intel Xeon), summing to 44 s.", "r²SCAN single point with band energies (4 atoms, 864 k-points, bands at 1,030 k-points): 6 s on 16 vCPUs (Intel Xeon).", "BoltzTraP2, band interpolation and Boltzmann transport, 3 runs (4 atoms, 3 bands): from 5 s (144 irreducible k-points) to 9 s (1,030 irreducible k-points) on 4 vCPUs (AMD EPYC), summing to 19 s.", "Together these used 5.8 vCPU-minutes."]}}